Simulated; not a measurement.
{"material": "amorphous Ga₀.₆Ca₀.₄O₁.₁₁N₀.₁₂ on GaN", "family": "amorphous insulators on GaN and silicon carbide", "design": {"channel": "GaN", "host": "Ga", "guest": "Ca", "share": 0.4, "nitrogen": 0.1}, "what": "one cell of amorphous Ga₀.₆Ca₀.₄O₁.₁₁N₀.₁₂", "formula": "Ca22Ga33N7O61", "method": "Quenched from the melt with the learned potential PET-MAD, which also gave the vibrations, and relaxed with its cell in r²SCAN (our DFT code). The gap with vibrations is from one snapshot, so its difference from the gap at rest is noisy. A gap is at Γ. It passes over one filled level for every 20 anions, and up to as many empty ones that are spread over fewer than ten atoms. The optical permittivity is from r²SCAN in VASP.", "check_against_measurements": {"summary": "Barriers for holes were compared with 18 photoemission values from three groups, mostly of simple oxides on GaN. A change of insulator within one group's values was 0.63 eV off, against 1.03 eV for predicting no change, but among the metal oxides alone it was hardly better than predicting no change. Barriers for electrons failed the same check (1.6 eV off, no better than no change), and oxynitrides, the interface's own dipole and the other properties are unchecked.", "properties": {"barrier for holes": {"bar": "missed, with an error in a change of 0.63 eV, where 0.5 was allowed and predicting no change gives 1.03", "least_change_taken_as_resolved": "0.65 eV"}}, "failed": {"barrier for electrons": "an error in a change of 1.63 eV, against a bar of 0.50 and 1.60 for predicting no change"}}, "known_limit": "Against 12 measured cases on GaN and SiC, ten of this method's conduction edges were within about 0.8 eV, as often high as low. MgO's was about 3 eV too low, and that of an oxide of Al and Ti 1.5 eV too high. So a change in the barrier for electrons between insulators was no better than predicting none.", "caveats": ["By our own rule, a cell is partly crystallised if its cations' strongest Bragg peak is over half a perfect crystal's. Glassy ones have 0.15 to 0.4 of it, and some lie between.", "The hybrid's gaps of these glasses can miss those of real films by about 2 eV either way. Silica's is 9.9 eV against a measured 8.9 (Afanas'ev and Stesmans, 2000), and MgO's barriers on GaN are 2.3 eV for holes and 0.1 for electrons, against a measured 1.2 and 2.8 (Supardan and colleagues, 2019)."], "quench_ps": 13.8, "partly_crystallised": false, "density_g_cm3": 3.977, "optical_permittivity_zz": 3.394, "gap_ev": {"r2scan": 2.396, "hse06": 3.39, "dielectric_dependent_pbe0": 4.519, "dielectric_dependent_pbe0_with_vibrations": 4.601}, "cations": {"Ca": {"anions_around": 5.545, "median_bond_angstrom": 2.382}, "Ga": {"anions_around": 4.061, "median_bond_angstrom": 1.877}}, "largest_force_left_ev_angstrom": 0.031, "structure_from_learned_potential": {"lattice_angstrom": [[12.102, 0.0, 0.0], [0.0, 12.102, 0.0], [0.0, 0.0, 12.102]], "sites_fractional": [["Ca", 0.5582, 0.8528, 0.4038], ["Ga", 0.0006, 0.1579, 0.6295], ["O", 0.7179, 0.0028, 0.214], ["Ca", 0.8112, 0.4061, 0.5893], ["N", 0.5863, 0.208, 0.5383], ["O", 0.6272, 0.6095, 0.1015], ["O", 0.8302, 0.5656, 0.2374], ["Ga", 0.873, 0.7281, 0.0099], ["Ga", 0.8393, 0.4195, 0.2918], ["O", 0.2428, 0.9623, 0.1373], ["Ga", 0.2248, 0.0988, 0.5603], ["O", 0.8897, 0.9953, 0.3724], ["Ca", 0.2447, 0.1115, 0.8406], ["O", 0.061, 0.1523, 0.7706], ["N", 0.4959, 0.0383, 0.3477], ["O", 0.0265, 0.7189, 0.0345], ["Ca", 0.5008, 0.7851, 0.6642], ["Ga", 0.4804, 0.5, 0.6117], ["O", 0.3025, 0.3009, 0.8596], ["Ga", 0.77, 0.528, 0.0978], ["O", 0.7863, 0.7857, 0.1265], ["O", 0.7452, 0.1923, 0.3417], ["O", 0.1233, 0.6392, 0.2788], ["O", 0.7813, 0.0463, 0.7993], ["Ga", 0.223, 0.0135, 0.2922], ["Ga", 0.9732, 0.9745, 0.2516], ["O", 0.9724, 0.5002, 0.6473], ["O", 0.4459, 0.5078, 0.4599], ["Ca", 0.6003, 0.54, 0.3283], ["O", 0.5873, 0.693, 0.8589], ["O", 0.9345, 0.0232, 0.6206], ["Ca", 0.0345, 0.6802, 0.6125], ["Ca", 0.2868, 0.6458, 0.8817], ["Ga", 0.5472, 0.0592, 0.4989], ["O", 0.4076, 0.6141, 0.6837], ["Ca", 0.7761, 0.6927, 0.7803], ["O", 0.6296, 0.4704, 0.6096], ["O", 0.1825, 0.3904, 0.6703], ["Ga", 0.3863, 0.4111, 0.3496], ["Ga", 0.9854, 0.5147, 0.955], ["O", 0.3035, 0.1648, 0.6683], ["O", 0.9121, 0.7826, 0.6907], ["O", 0.0053, 0.3715, 0.8713], ["Ca", 0.1043, 0.4212, 0.5019], ["O", 0.114, 0.5468, 0.8665], ["Ca", 0.3487, 0.8058, 0.1528], ["O", 0.056, 0.4846, 0.0885], ["Ga", 0.4427, 0.3745, 0.8747], ["O", 0.4199, 0.5328, 0.2462], ["O", 0.8959, 0.2462, 0.5665], ["N", 0.842, 0.5776, 0.9655], ["O", 0.6617, 0.7169, 0.3249], ["Ga", 0.7029, 0.9219, 0.8077], ["Ga", 0.744, 0.0384, 0.3629], ["O", 0.1502, 0.9313, 0.8594], ["Ca", 0.9571, 0.1909, 0.3901], ["O", 0.4623, 0.9385, 0.5545], ["O", 0.2352, 0.8505, 0.3455], ["O", 0.2397, 0.4115, 0.372], ["Ca", 0.7609, 0.1232, 0.6231], ["Ca", 0.1882, 0.3763, 0.9775], ["Ca", 0.7609, 0.2065, 0.1531], ["O", 0.7182, 0.4084, 0.3955], ["Ga", 0.586, 0.3147, 0.6543], ["O", 0.984, 0.7623, 0.4466], ["Ga", 0.6454, 0.7487, 0.175], ["Ca", 0.8614, 0.7306, 0.2986], ["O", 0.8353, 0.8363, 0.9055], ["O", 0.6673, 0.1174, 0.0145], ["Ga", 0.0708, 0.452, 0.7507], ["O", 0.5473, 0.2768, 0.9204], ["O", 0.4335, 0.7374, 0.008], ["O", 0.284, 0.0407, 0.4333], ["O", 0.0845, 0.0701, 0.2861], ["N", 0.4501, 0.3762, 0.7088], ["O", 0.2001, 0.7267, 0.7178], ["O", 0.8964, 0.1913, 0.9807], ["O", 0.5123, 0.1395, 0.1544], ["O", 0.1076, 0.1839, 0.523], ["O", 0.5323, 0.8543, 0.1891], ["Ga", 0.0166, 0.2194, 0.8955], ["Ga", 0.4996, 0.8212, 0.9019], ["O", 0.7551, 0.3885, 0.1563], ["Ga", 0.5188, 0.1509, 0.0008], ["Ga", 0.5667, 0.0066, 0.2119], ["Ga", 0.5305, 0.6125, 0.9752], ["O", 0.2877, 0.1538, 0.232], ["O", 0.7203, 0.2881, 0.7162], ["Ga", 0.1081, 0.6248, 0.1284], ["Ga", 0.2651, 0.1133, 0.0835], ["O", 0.2263, 0.9458, 0.6184], ["O", 0.1826, 0.5969, 0.5236], ["O", 0.2725, 0.3853, 0.1337], ["O", 0.3837, 0.8396, 0.8012], ["O", 0.6762, 0.8278, 0.6971], ["Ga", 0.4307, 0.164, 0.2844], ["O", 0.3654, 0.7524, 0.5059], ["Ga", 0.2377, 0.87, 0.7535], ["Ga", 0.0963, 0.7761, 0.3462], ["Ca", 0.7356, 0.2186, 0.8812], ["Ca", 0.284, 0.6105, 0.3736], ["O", 0.0187, 0.8339, 0.2276], ["O", 0.3754, 0.0971, 0.9784], ["Ga", 0.3072, 0.312, 0.7039], ["N", 0.6855, 0.976, 0.4889], ["Ca", 0.0913, 0.8971, 0.0403], ["O", 0.5998, 0.9283, 0.9198], ["Ca", 0.8578, 0.8818, 0.541], ["Ca", 0.7683, 0.9655, 0.0345], ["Ga", 0.0009, 0.1537, 0.0985], ["Ca", 0.1147, 0.3629, 0.234], ["N", 0.4199, 0.5046, 0.9626], ["O", 0.9671, 0.3927, 0.3682], ["O", 0.9472, 0.0075, 0.1033], ["O", 0.2554, 0.6386, 0.0852], ["O", 0.4894, 0.3009, 0.3291], ["Ca", 0.9595, 0.9385, 0.7819], ["N", 0.132, 0.1779, 0.0145], ["Ga", 0.3206, 0.9015, 0.4968], ["O", 0.9508, 0.2398, 0.2076], ["Ga", 0.636, 0.2775, 0.4096], ["Ga", 0.3534, 0.5076, 0.1087], ["Ga", 0.2861, 0.662, 0.6081]]}, "structure_after_r2scan": {"lattice_angstrom": [[11.801, 0.022, -0.239], [0.022, 12.146, 0.046], [-0.239, 0.046, 12.405]], "sites_fractional": [["Ca", 0.5587, 0.853, 0.392], ["Ga", 0.0023, 0.1633, 0.6318], ["O", 0.7189, 0.0016, 0.2144], ["Ca", 0.807, 0.4028, 0.5986], ["N", 0.5822, 0.205, 0.5329], ["O", 0.6236, 0.6092, 0.1055], ["O", 0.8388, 0.5644, 0.2396], ["Ga", 0.8726, 0.7249, 0.0095], ["Ga", 0.8439, 0.4182, 0.296], ["O", 0.2382, 0.966, 0.1412], ["Ga", 0.2273, 0.099, 0.5646], ["O", 0.8971, 0.0008, 0.3709], ["Ca", 0.2436, 0.1085, 0.8458], ["O", 0.0569, 0.1556, 0.7748], ["N", 0.4898, 0.0375, 0.3354], ["O", 0.0296, 0.7223, 0.0412], ["Ca", 0.4982, 0.7871, 0.6519], ["Ga", 0.4768, 0.496, 0.6136], ["O", 0.3007, 0.2986, 0.8627], ["Ga", 0.7717, 0.528, 0.1025], ["O", 0.7855, 0.7839, 0.1202], ["O", 0.7424, 0.1928, 0.3409], ["O", 0.1379, 0.6532, 0.2753], ["O", 0.7847, 0.0386, 0.7954], ["Ga", 0.2299, 0.025, 0.2968], ["Ga", 0.9764, 0.9851, 0.2504], ["O", 0.9553, 0.5093, 0.6636], ["O", 0.4424, 0.5057, 0.4649], ["Ca", 0.6137, 0.5349, 0.3042], ["O", 0.5949, 0.6831, 0.8652], ["O", 0.9406, 0.0262, 0.6191], ["Ca", 0.0292, 0.6753, 0.6068], ["Ca", 0.2773, 0.6467, 0.8891], ["Ga", 0.5449, 0.0575, 0.4857], ["O", 0.4136, 0.6136, 0.683], ["Ca", 0.7827, 0.6859, 0.7744], ["O", 0.6274, 0.4594, 0.6139], ["O", 0.1698, 0.3861, 0.6793], ["Ga", 0.3911, 0.4138, 0.3514], ["Ga", 0.9845, 0.5088, 0.9603], ["O", 0.3018, 0.1601, 0.6793], ["O", 0.9108, 0.7842, 0.682], ["O", 0.0033, 0.3729, 0.8756], ["Ca", 0.1127, 0.4079, 0.5026], ["O", 0.1111, 0.5473, 0.8732], ["Ca", 0.3476, 0.8061, 0.1393], ["O", 0.0607, 0.4831, 0.0929], ["Ga", 0.4422, 0.3765, 0.8735], ["O", 0.4224, 0.5338, 0.2503], ["O", 0.8914, 0.2458, 0.5638], ["N", 0.8405, 0.5745, 0.9733], ["O", 0.6641, 0.7187, 0.3155], ["Ga", 0.7116, 0.9115, 0.8137], ["Ga", 0.746, 0.0394, 0.3603], ["O", 0.1556, 0.9283, 0.8562], ["Ca", 0.9565, 0.1933, 0.3905], ["O", 0.4643, 0.9336, 0.538], ["O", 0.2354, 0.8678, 0.352], ["O", 0.2415, 0.4069, 0.3717], ["Ca", 0.7597, 0.1161, 0.6225], ["Ca", 0.1938, 0.3766, 0.9813], ["Ca", 0.7422, 0.2122, 0.1547], ["O", 0.7265, 0.41, 0.4013], ["Ga", 0.5801, 0.3067, 0.6519], ["O", 0.9911, 0.7631, 0.4408], ["Ga", 0.6433, 0.7511, 0.1692], ["Ca", 0.8644, 0.7336, 0.2928], ["O", 0.8435, 0.8333, 0.9035], ["O", 0.6633, 0.11, 0.0141], ["Ga", 0.0637, 0.4551, 0.7576], ["O", 0.5481, 0.2776, 0.9234], ["O", 0.4297, 0.739, 0.9955], ["O", 0.2871, 0.0531, 0.4397], ["O", 0.0877, 0.0837, 0.2862], ["N", 0.4456, 0.3722, 0.7105], ["O", 0.1968, 0.7255, 0.7184], ["O", 0.8895, 0.1986, 0.9768], ["O", 0.5256, 0.1554, 0.1567], ["O", 0.1098, 0.192, 0.5297], ["O", 0.5298, 0.8578, 0.1801], ["Ga", 0.0132, 0.2209, 0.8964], ["Ga", 0.5058, 0.8131, 0.891], ["O", 0.7393, 0.3959, 0.1697], ["Ga", 0.5151, 0.1565, 0.0052], ["Ga", 0.564, 0.0095, 0.2061], ["Ga", 0.5284, 0.6096, 0.9749], ["O", 0.2891, 0.1605, 0.2294], ["O", 0.7177, 0.2745, 0.7158], ["Ga", 0.1125, 0.6238, 0.1312], ["Ga", 0.2587, 0.1136, 0.0869], ["O", 0.2241, 0.9452, 0.6146], ["O", 0.1801, 0.5836, 0.5315], ["O", 0.2803, 0.3816, 0.1374], ["O", 0.392, 0.846, 0.7877], ["O", 0.6714, 0.8212, 0.7059], ["Ga", 0.4377, 0.1738, 0.2781], ["O", 0.3491, 0.7506, 0.511], ["Ga", 0.2391, 0.8698, 0.7482], ["Ga", 0.1008, 0.7848, 0.3421], ["Ca", 0.7281, 0.203, 0.8763], ["Ca", 0.2858, 0.6071, 0.3868], ["O", 0.0164, 0.8432, 0.2277], ["O", 0.3721, 0.0963, 0.989], ["Ga", 0.2997, 0.3074, 0.7111], ["N", 0.688, 0.9752, 0.4814], ["Ca", 0.0838, 0.9018, 0.0396], ["O", 0.6084, 0.9177, 0.9208], ["Ca", 0.8708, 0.8872, 0.5303], ["Ca", 0.7664, 0.9615, 0.0386], ["Ga", 0.9902, 0.1623, 0.0965], ["Ca", 0.122, 0.35, 0.2338], ["N", 0.4162, 0.5012, 0.965], ["O", 0.9784, 0.3865, 0.3656], ["O", 0.9454, 0.0143, 0.1041], ["O", 0.2598, 0.6354, 0.0844], ["O", 0.4978, 0.3071, 0.3273], ["Ca", 0.9628, 0.936, 0.7754], ["N", 0.1262, 0.182, 0.0174], ["Ga", 0.3135, 0.9028, 0.4929], ["O", 0.9378, 0.2424, 0.2048], ["Ga", 0.6414, 0.28, 0.4139], ["Ga", 0.3578, 0.506, 0.1123], ["Ga", 0.282, 0.6588, 0.6141]]}, "run_times": ["r²SCAN and HSE06 on the channel's crystal in our DFT code (4 atoms): 11 s on 16 vCPUs (Intel Xeon).", "melt, quench and vibrations of the glass with PET-MAD, 6 runs (123 atoms): 1,200 to 4,309 s each on 4 vCPUs (AMD EPYC, Intel Xeon).", "r²SCAN relaxation of the glass in our DFT code, 6 runs (123 atoms): 210 to 453 s each on 16 vCPUs (AMD EPYC, Intel Xeon).", "levels of the glass in our DFT code, once with HSE06 and twice with dielectric-dependent PBE0, 6 runs (123 atoms): 663 to 2,049 s each on 16 vCPUs (Intel Xeon).", "melt and quench of the insulator on the channel with PET-MAD, 10 runs (304 atoms): 701 to 2,039 s each on 16 vCPUs (AMD EPYC, Intel Xeon).", "r²SCAN relaxation of the stack in our DFT code, 10 runs (394 atoms): 457 to 940 s each on 16 vCPUs (Intel Xeon)."]}